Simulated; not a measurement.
{"formula": "SrGa2Ge2", "space_group": "P-3m1", "property": "band gap", "method": {"name": "HSE06, without phonons or spin–orbit coupling", "program": "dft", "known_error": "In our tests HSE06 closed several narrow gaps, of up to 0.3 eV, and an optical one of 0.75 eV. A zero can also be false where the real crystal has a lower symmetry."}, "values": {"band_gap_eV": 0.0}, "structure": {"cell": {"a": 4.241, "c": 7.452}, "sites": [["Sr", "1a", 0, 0, 0], ["Ga", "2d", "1/3", "2/3", 0.3652], ["Ge", "2d", "1/3", "2/3", 0.7261]], "relaxed_in": "r²SCAN", "starting_structure": "a calculated one from the Alexandria database"}, "ground_state": {"method": "r²SCAN", "program": "dft", "energy_above_hull_meV_per_atom": 36, "band_gap_eV": 0.0, "magnetic_order": "none"}, "run_times": {"this_property": ["HSE06 single point with band energies (5 atoms, 196 k-points, bands at 8 k-points): 19 s on 16 vCPUs (Intel Xeon)."]}}